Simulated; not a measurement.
{"formula": "La3Pt2Ga9", "space_group": "Immm", "property": "Bader charges", "method": {"name": "r²SCAN, with Bader's analysis of the density", "program": "our DFT code", "known_error": "In our tests on over 100 crystals, our DFT code's and VASP's mean charges of an element differed by 0.01 e in the median, and by about 0.3 e at most, in perchlorates, where our DFT code's match a calculation with all the electrons."}, "notes": ["Sites are numbered by element in the order of the structure's list, and are given only where an element's atoms differ by 0.05 e or more.", "A Bader charge is not an oxidation state: in a salt it's usually smaller, and in an alloy it also counts how the atoms share the space.", "Our own script averages the atoms' charges, and gives any maximum of the density on a bond between two like atoms of a non-metal or metalloid to those atoms.", "Electrons between the atoms, as in an electride, count as an atom's unless the density has a maximum there.", "The values leave out spin–orbit coupling."], "structure": {"cell": {"a": 4.339, "b": 10.156, "c": 12.645}, "sites": [["La", "2a", 0, 0, 0], ["La", "4i", 0, 0, 0.3216], ["Pt", "4h", 0, 0.2313, 0.5], ["Ga", "2d", 0.5, 0, 0.5], ["Ga", "8l", 0, 0.2761, 0.1273], ["Ga", "8l", 0, 0.3701, 0.3313]], "relaxed_in": "r²SCAN", "starting_structure": "a calculated one from the Alexandria database"}, "values": {"mean_charges_e": {"La": 1.44, "Pt": -1.32, "Ga": -0.18}, "charges_of_unlike_sites_e": {"Ga1": -0.26, "Ga2": -0.06, "Ga3": -0.29}, "mean_basin_volumes_Å3": {"La": 21.8, "Pt": 23.9, "Ga": 18.4}}, "ground_state": {"method": "r²SCAN", "program": "our DFT code", "energy_above_hull_meV_per_atom": 90, "magnetic_order": "none"}, "run_times": {"this_property": ["Our DFT code, r²SCAN single point with Bader charges (14 atoms, 324 k-points): 25 s on 16 vCPUs (Intel Xeon)."]}}